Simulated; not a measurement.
{"material": "amorphous SiO₂/largely crystalline HfO₂ with an oxide layer of 50% Ga and 50% V", "family": "dipole layers between amorphous silica and largely crystalline hafnia", "design": {"dopant": "V", "codopant": "Ga", "share": 50}, "added_cations_1e14_per_cm2": {"Ga": 3.63, "V": 3.63}, "method": "Learned potentials made this structure. NEP89 quenched the two films, and PET-MAD relaxed them, and then, with every mass set to 25 u, melted the middle of the stack at 5000 K, held it at 3200 K for 4.5 ps, cooled it to 1400 K in 9 ps and then to 100 K, and relaxed it. r²SCAN at 500 eV (PAW, Γ point, dipole correction) then relaxed it for up to 12 steps, towards 0.12 eV/Å. Atoms tagged 0 stayed where the potentials put them, and those tagged 2 moved as one body. The undoped stacks' and crystalline oxides' values were calculated beforehand in the DFT code, with the same PAW files. A threshold shift is the vacuum step of a blank, which is the same stack with a layer of HfO₂, less this stack's.", "check_against_measurements": "This method missed its check: for six elements, differences between mean shifts were 0.32 V off, where 0.25 was allowed and predicting no change gives 0.44. That supports a large change's direction, and not its size. The other quantities are unchecked. No measured shift was compared for Ga. No measured shift was compared for V.", "limits": "There is no silicon channel, gate metal or fixed charge, and the layer was put at the interface by hand. The potentials have no explicit long-range electrostatics. PET-MAD's energies favour large dipoles more than r²SCAN's do, so it probably exaggerates differences between layers. The slab's free faces can set its gap. The melt's height is fixed by an assumed volume for each oxide, which the added thickness mostly repeats.", "note": "This is one small glass. Its step scatters from glass to glass by 0.6 to 1.2 V, depending on the layer, so only the mean of many is a prediction. A state's shares are as the DFT code divides it among the atoms, and another division would give other shares.", "zero_of_the_shifts": "The blank only adds HfO₂ to HfO₂, which should shift nothing, yet its vacuum step lies 0.26 ± 0.05 V from that of the stack with no layer, for an unknown cause. So the zero of these shifts is unsure by about that much, and those from the blank were mostly more negative than the measured ones. This layer's mean shift is negative from the blank and positive from the stack with no layer, so the calculation doesn't show which way it moves a threshold.", "threshold_shift_of_all_cells_V": {"mean": -0.063, "standard_error": 0.073, "cells": 124, "mean_from_the_stack_with_no_layer": 0.216}, "r2SCAN": {"vacuum_step_hafnia_less_silica_eV": -0.459, "slab_gap_eV": 1.32, "highest_filled_state_shares": {"O": 0.95, "Si": 0.0, "Hf": 0.05, "V": 0.0, "Ga": 0.0}, "lowest_empty_state_shares": {"O": 0.26, "Si": 0.02, "Hf": 0.0, "V": 0.72, "Ga": 0.0}, "threshold_shift_V": -1.1, "largest_force_left_eV_per_angstrom": 0.077, "dopants": {"Ga": {"effective_coordination_number": 4.18, "oxygen_bond_angstrom": 1.867, "share_of_its_oxygens_on_Si": 0.07, "share_of_its_oxygens_on_Hf": 0.64}, "V": {"effective_coordination_number": 3.75, "oxygen_bond_angstrom": 1.712, "share_of_its_oxygens_on_Si": 0.27, "share_of_its_oxygens_on_Hf": 0.33}}, "Si_O_Si_bridges": 45, "oxygens_on_one_Si": 6, "O_O_bonds": 0}, "structure_from_the_learned_potentials": {"cell_angstrom": [10.5, 10.5, 29.0], "elements": "O O Si O O O O Si Si O O Si O O O Si O O Si Si Si O O Si O O O Si O O Si Si O O O O O Si Si O O O Si Si O O Si O O Si O O O O O O O O O Si O Si Si O O O O Si Si O O Si O Hf O Hf O Hf Hf O O Hf Hf O O O O Hf O O O O O O O Hf O Hf O Hf O Hf O O Hf O O Hf O O O Hf O Hf O O O O O Hf O O O Hf O O O O Hf Hf O Hf Hf Hf O O O Hf O O O O O Hf O O V O Ga V O O O O Ga O O O V Ga O O O V Ga O O O", "tags": "011101000101001110010010000011001100010010101110111010100001101011110111112211121121222211222112111112122111222222221111121112121221121222211222111111111111111111111111", "positions_angstrom": [[2.293, 9.936, 7.04], [8.106, 0.616, 9.438], [5.532, 7.55, 11.964], [2.896, 5.258, 10.703], [10.026, 10.475, 7.246], [9.537, 0.838, 11.598], [7.614, 9.796, 5.937], [3.198, 8.731, 6.446], [0.568, 2.601, 8.514], [4.024, 0.955, 12.192], [9.346, 1.275, 5.149], [4.591, 10.213, 11.362], [1.461, 1.271, 8.521], [9.196, 4.045, 5.28], [5.299, 3.272, 12.055], [6.696, 6.342, 9.564], [6.934, 7.184, 12.764], [6.15, 9.936, 8.092], [1.002, 10.329, 7.94], [6.714, 3.805, 11.524], [3.392, 6.002, 7.322], [3.493, 7.612, 7.599], [7.32, 4.534, 12.882], [0.441, 7.893, 5.646], [5.853, 1.203, 6.131], [0.282, 7.858, 7.288], [1.754, 5.787, 7.389], [6.083, 5.442, 6.588], [8.177, 6.979, 9.705], [5.851, 0.276, 10.568], [0.398, 6.431, 8.098], [9.341, 2.633, 6.07], [6.615, 4.92, 10.357], [3.587, 2.801, 10.204], [2.081, 8.043, 5.374], [0.166, 2.857, 6.972], [4.703, 9.292, 5.964], [2.968, 4.152, 9.547], [6.062, 10.117, 6.476], [10.09, 9.16, 5.065], [2.66, 2.914, 12.744], [6.029, 2.026, 8.592], [2.837, 6.308, 11.929], [9.2, 10.286, 5.84], [1.089, 9.339, 9.275], [1.476, 3.814, 9.051], [1.967, 9.144, 10.635], [9.614, 5.577, 7.502], [1.019, 5.804, 15.64], [3.893, 2.516, 11.772], [9.831, 2.549, 9.546], [6.267, 6.156, 8.031], [4.384, 6.545, 12.424], [4.55, 5.86, 6.121], [3.46, 9.697, 10.34], [10.116, 6.56, 5.134], [7.469, 5.895, 5.815], [5.995, 3.833, 6.592], [8.076, 2.392, 7.049], [6.523, 0.576, 9.169], [5.117, 9.05, 12.345], [9.087, 5.544, 5.926], [8.828, 1.667, 10.435], [3.85, 4.76, 8.292], [1.248, 9.996, 11.811], [9.375, 6.248, 11.964], [5.743, 7.392, 10.361], [9.488, 7.204, 10.615], [6.465, 2.39, 7.074], [7.725, 2.649, 11.102], [0.214, 6.652, 9.683], [10.152, 9.943, 12.145], [6.404, 4.715, 20.322], [8.092, 0.914, 19.821], [4.612, 0.565, 21.926], [8.104, 1.827, 23.505], [2.971, 7.17, 19.887], [1.159, 6.147, 19.847], [2.76, 3.47, 18.685], [6.35, 2.978, 23.934], [4.863, 7.424, 18.208], [6.408, 8.718, 18.696], [9.85, 4.413, 22.402], [3.898, 4.523, 15.825], [4.612, 5.815, 21.92], [9.857, 0.537, 23.879], [1.101, 0.571, 21.921], [4.606, 7.075, 23.502], [8.209, 2.344, 18.298], [9.962, 7.254, 20.175], [9.86, 8.228, 23.932], [8.108, 8.543, 22.118], [4.609, 8.542, 22.113], [2.7, 9.954, 19.98], [1.038, 7.608, 18.311], [4.605, 1.827, 23.505], [6.426, 9.953, 20.296], [4.706, 6.041, 19.807], [9.732, 9.968, 20.197], [6.54, 3.615, 18.588], [3.959, 1.737, 14.931], [1.102, 1.828, 23.504], [9.622, 3.92, 16.482], [1.101, 3.295, 22.112], [1.104, 7.078, 23.498], [0.377, 10.206, 17.921], [6.214, 1.99, 19.81], [9.916, 3.527, 18.574], [6.361, 0.537, 23.876], [4.604, 3.289, 22.11], [2.854, 5.785, 23.864], [9.857, 9.665, 22.405], [8.1, 5.821, 21.921], [2.853, 4.408, 22.4], [8.102, 3.294, 22.114], [1.096, 5.818, 21.918], [2.715, 8.356, 16.448], [9.883, 4.715, 20.253], [4.677, 4.549, 18.427], [10.407, 10.254, 15.572], [4.701, 9.946, 18.305], [2.854, 8.225, 23.93], [2.872, 4.7, 20.308], [4.466, 0.872, 19.7], [8.099, 4.913, 18.374], [6.355, 5.786, 23.878], [9.83, 9.793, 13.689], [6.354, 8.227, 23.935], [3.16, 8.56, 18.355], [6.36, 9.661, 22.408], [8.112, 0.57, 21.923], [0.976, 0.799, 19.636], [8.219, 6.257, 19.869], [6.353, 4.412, 22.404], [7.547, 10.445, 18.031], [9.852, 2.979, 23.932], [2.854, 0.536, 23.872], [8.106, 7.075, 23.506], [2.853, 2.977, 23.93], [8.566, 6.18, 14.809], [9.856, 2.006, 20.069], [1.107, 8.545, 22.108], [9.851, 5.787, 23.874], [2.858, 9.661, 22.405], [9.585, 8.691, 11.21], [1.074, 2.313, 18.224], [2.419, 1.958, 14.294], [6.421, 7.237, 20.12], [1.153, 7.483, 16.423], [8.141, 6.005, 13.163], [9.959, 4.213, 13.856], [6.445, 0.282, 15.692], [2.18, 7.654, 11.277], [1.164, 4.816, 18.337], [2.5, 4.906, 14.783], [10.173, 8.387, 15.979], [2.791, 1.995, 20.077], [6.402, 2.774, 16.602], [7.401, 1.129, 16.621], [9.974, 8.677, 18.773], [8.27, 7.906, 18.431], [8.946, 1.08, 15.87], [1.525, 0.549, 14.655], [9.927, 4.985, 15.254], [4.596, 2.877, 16.224], [2.113, 5.746, 13.231], [1.674, 3.178, 15.148], [4.082, 2.107, 17.886]]}, "structure_after_r2SCAN": {"cell_angstrom": [10.5, 10.5, 29.0], "elements": "O O Si O O O O Si Si O O Si O O O Si O O Si Si Si O O Si O O O Si O O Si Si O O O O O Si Si O O O Si Si O O Si O O Si O O O O O O O O O Si O Si Si O O O O Si Si O O Si O Hf O Hf O Hf Hf O O Hf Hf O O O O Hf O O O O O O O Hf O Hf O Hf O Hf O O Hf O O Hf O O O Hf O Hf O O O O O Hf O O O Hf O O O O Hf Hf O Hf Hf Hf O O O Hf O O O O O Hf O O V O Ga V O O O O Ga O O O V Ga O O O V Ga O O O", "tags": "011101000101001110010010000011001100010010101110111010100001101011110111112211121121222211222112111112122111222222221111121112121221121222211222111111111111111111111111", "positions_angstrom": [[2.293, 9.936, 7.04], [8.112, 0.628, 9.43], [5.512, 7.549, 11.946], [2.897, 5.262, 10.677], [10.026, 10.475, 7.246], [9.592, 0.892, 11.554], [7.614, 9.796, 5.937], [3.198, 8.731, 6.446], [0.568, 2.601, 8.514], [4.085, 1.021, 12.238], [9.346, 1.275, 5.149], [4.602, 10.273, 11.381], [1.461, 1.271, 8.521], [9.196, 4.045, 5.28], [5.262, 3.353, 12.023], [6.696, 6.373, 9.561], [6.923, 7.146, 12.691], [6.15, 9.936, 8.092], [1.002, 10.329, 7.94], [6.707, 3.834, 11.523], [3.392, 6.002, 7.322], [3.493, 7.612, 7.599], [7.289, 4.543, 12.898], [0.441, 7.893, 5.646], [5.853, 1.203, 6.131], [0.282, 7.858, 7.288], [1.754, 5.787, 7.389], [6.083, 5.442, 6.588], [8.147, 7.083, 9.656], [5.883, 0.28, 10.583], [0.398, 6.431, 8.098], [9.341, 2.633, 6.07], [6.669, 4.949, 10.35], [3.585, 2.788, 10.183], [2.081, 8.043, 5.374], [0.166, 2.857, 6.972], [4.703, 9.292, 5.964], [2.968, 4.143, 9.539], [6.062, 10.117, 6.476], [10.09, 9.16, 5.065], [2.59, 3.004, 12.646], [6.029, 2.026, 8.592], [2.827, 6.382, 11.83], [9.2, 10.286, 5.84], [1.075, 9.37, 9.274], [1.475, 3.815, 9.046], [1.991, 9.224, 10.608], [9.614, 5.577, 7.502], [0.883, 6.348, 15.542], [3.877, 2.552, 11.767], [9.808, 2.584, 9.515], [6.267, 6.156, 8.031], [4.351, 6.551, 12.408], [4.55, 5.86, 6.121], [3.452, 9.861, 10.331], [10.116, 6.56, 5.134], [7.469, 5.895, 5.815], [5.995, 3.833, 6.592], [8.076, 2.392, 7.049], [6.528, 0.577, 9.172], [5.083, 9.052, 12.319], [9.087, 5.544, 5.926], [8.82, 1.698, 10.42], [3.85, 4.76, 8.292], [1.26, 9.985, 11.836], [9.316, 6.291, 11.886], [5.693, 7.389, 10.336], [9.457, 7.277, 10.577], [6.465, 2.39, 7.074], [7.703, 2.658, 11.1], [0.189, 6.684, 9.672], [10.159, 9.995, 12.152], [6.183, 5.378, 20.223], [7.847, 1.557, 19.757], [4.363, 1.254, 21.855], [7.855, 2.515, 23.434], [2.74, 7.84, 19.822], [0.92, 6.807, 19.789], [2.522, 4.098, 18.666], [6.101, 3.666, 23.863], [4.6, 8.053, 18.111], [6.141, 9.347, 18.632], [9.601, 5.101, 22.332], [3.833, 5.042, 15.653], [4.363, 6.503, 21.85], [9.608, 1.225, 23.808], [0.852, 1.259, 21.85], [4.357, 7.763, 23.431], [7.987, 2.964, 18.228], [9.708, 7.909, 20.081], [9.611, 8.916, 23.861], [7.859, 9.231, 22.048], [4.36, 9.23, 22.042], [2.435, 10.613, 19.87], [0.839, 8.252, 18.274], [4.356, 2.515, 23.434], [6.167, 10.623, 20.219], [4.457, 6.689, 19.724], [9.486, 10.619, 20.098], [6.318, 4.254, 18.506], [3.671, 2.162, 15.013], [0.853, 2.516, 23.433], [9.477, 4.355, 16.427], [0.852, 3.983, 22.041], [0.854, 7.766, 23.428], [0.116, 10.833, 17.818], [5.973, 2.649, 19.728], [9.681, 4.149, 18.566], [6.112, 1.225, 23.806], [4.355, 3.977, 22.039], [2.605, 6.474, 23.793], [9.608, 10.353, 22.334], [7.851, 6.509, 21.851], [2.604, 5.096, 22.329], [7.853, 3.982, 22.043], [0.847, 6.506, 21.848], [2.406, 8.987, 16.349], [9.634, 5.384, 20.197], [4.435, 5.176, 18.35], [10.134, 10.68, 15.586], [4.45, 10.585, 18.238], [2.605, 8.913, 23.859], [2.634, 5.375, 20.237], [4.237, 1.511, 19.642], [7.894, 5.536, 18.283], [6.106, 6.474, 23.807], [9.817, 9.928, 13.698], [6.105, 8.915, 23.864], [2.91, 9.2, 18.264], [6.111, 10.349, 22.337], [7.863, 1.258, 21.852], [0.735, 1.433, 19.577], [7.965, 6.9, 19.791], [6.104, 5.1, 22.334], [7.302, 11.065, 17.968], [9.603, 3.667, 23.861], [2.605, 1.224, 23.801], [7.857, 7.763, 23.435], [2.604, 3.665, 23.859], [8.483, 6.485, 14.795], [9.619, 2.654, 20.028], [0.858, 9.233, 22.037], [9.602, 6.475, 23.803], [2.608, 10.349, 22.334], [9.579, 8.743, 11.217], [0.851, 2.939, 18.189], [2.176, 2.416, 14.304], [6.153, 7.892, 20.055], [0.901, 8.005, 16.399], [8.171, 5.995, 13.151], [9.719, 4.631, 13.762], [6.131, 0.817, 15.67], [2.275, 7.709, 11.09], [0.922, 5.454, 18.282], [2.373, 5.424, 14.739], [9.824, 8.847, 16.155], [2.567, 2.649, 20.054], [6.185, 3.315, 16.535], [7.142, 1.668, 16.535], [9.711, 9.298, 18.654], [7.99, 8.536, 18.371], [8.663, 1.499, 15.717], [1.207, 1.084, 14.66], [9.857, 5.379, 15.21], [4.384, 3.396, 16.183], [1.948, 5.988, 13.093], [1.456, 3.759, 15.02], [3.835, 2.723, 17.849]]}, "run_times": ["melt and quench of 2 cells with the learned potential PET-MAD, 64 runs (168 atoms): 2,579 to 6,578 s each on 4 vCPUs (AMD EPYC, Intel Xeon).", "r²SCAN relaxation, 128 runs (168 atoms): 126 to 1,663 s each on 16 vCPUs (AMD EPYC, Intel Xeon).", "HSE06 single point, 4 runs (168 atoms): 616 to 1,709 s each on 16 vCPUs (AMD EPYC, Intel Xeon)."]}